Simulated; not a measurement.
{"formula": "YSc4As5", "space_group": "Immm", "property": "band gap", "method": {"name": "HSE06, without phonons or spin–orbit coupling", "program": "dft", "known_error": "In our tests HSE06 closed several narrow gaps, of up to 0.3 eV, and an optical one of 0.75 eV. A zero can also be false where the real crystal has a lower symmetry."}, "values": {"band_gap_eV": 0.0}, "structure": {"cell": {"a": 3.922, "b": 5.567, "c": 19.594}, "sites": [["Y", "2a", 0, 0, 0], ["Sc", "4i", 0, 0, 0.2025], ["Sc", "4i", 0, 0, 0.3989], ["As", "2d", 0.5, 0, 0.5], ["As", "4j", 0.5, 0, 0.1059], ["As", "4j", 0.5, 0, 0.3006]], "relaxed_in": "r²SCAN", "starting_structure": "a calculated one from the Alexandria database"}, "ground_state": {"method": "r²SCAN", "program": "dft", "energy_above_hull_meV_per_atom": 21, "band_gap_eV": 0.0, "magnetic_order": "none"}, "run_times": {"this_property": ["HSE06 single point with band energies (10 atoms, 100 k-points, bands at 3 k-points): 29 s on 16 vCPUs (AMD EPYC)."]}}